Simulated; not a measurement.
{"material": "amorphous SiO₂/largely crystalline HfO₂ with an oxide layer of 75% Sn and 25% Mg", "family": "dipole layers between amorphous silica and largely crystalline hafnia", "design": {"dopant": "Sn", "codopant": "Mg", "share": 25}, "added_cations_1e14_per_cm2": {"Mg": 1.81, "Sn": 5.44}, "method": "Learned potentials made this structure. NEP89 quenched the two films, and PET-MAD relaxed them, and then, with every mass set to 25 u, melted the middle of the stack at 5000 K, held it at 3200 K for 4.5 ps, cooled it to 1400 K in 9 ps and then to 100 K, and relaxed it. r²SCAN at 500 eV (PAW, Γ point, dipole correction) then relaxed it for up to 12 steps, towards 0.12 eV/Å. Atoms tagged 0 stayed where the potentials put them, and those tagged 2 moved as one body. The undoped stacks' and crystalline oxides' values were calculated beforehand in the DFT code, with the same PAW files. A threshold shift is the vacuum step of a blank, which is the same stack with a layer of HfO₂, less this stack's.", "check_against_measurements": "This method missed its check: for six elements, differences between mean shifts were 0.32 V off, where 0.25 was allowed and predicting no change gives 0.44. That supports a large change's direction, and not its size. The other quantities are unchecked. No measured shift was compared for Sn.", "limits": "There is no silicon channel, gate metal or fixed charge, and the layer was put at the interface by hand. The potentials have no explicit long-range electrostatics. PET-MAD's energies favour large dipoles more than r²SCAN's do, so it probably exaggerates differences between layers. The slab's free faces can set its gap. The melt's height is fixed by an assumed volume for each oxide, which the added thickness mostly repeats.", "note": "This is one small glass. Its step scatters from glass to glass by 0.6 to 1.2 V, depending on the layer, so only the mean of many is a prediction. A state's shares are as the DFT code divides it among the atoms, and another division would give other shares.", "zero_of_the_shifts": "The blank only adds HfO₂ to HfO₂, which should shift nothing, yet its vacuum step lies 0.26 ± 0.05 V from that of the stack with no layer, for an unknown cause. So the zero of these shifts is unsure by about that much, and those from the blank were mostly more negative than the measured ones. This layer's mean shift is negative from the blank and positive from the stack with no layer, so the calculation doesn't show which way it moves a threshold.", "threshold_shift_of_all_cells_V": {"mean": -0.098, "standard_error": 0.077, "cells": 116, "mean_from_the_stack_with_no_layer": 0.179}, "r2SCAN": {"vacuum_step_hafnia_less_silica_eV": -1.358, "slab_gap_eV": 2.517, "highest_filled_state_shares": {"Si": 0.04, "O": 0.94, "Hf": 0.0, "Mg": 0.02, "Sn": 0.0}, "lowest_empty_state_shares": {"Si": 0.03, "O": 0.55, "Hf": 0.08, "Mg": 0.01, "Sn": 0.33}, "threshold_shift_V": -0.483, "largest_force_left_eV_per_angstrom": 0.097, "dopants": {"Mg": {"effective_coordination_number": 3.73, "oxygen_bond_angstrom": 2.02, "share_of_its_oxygens_on_Si": 0.62, "share_of_its_oxygens_on_Hf": 0.5}, "Sn": {"effective_coordination_number": 5.2, "oxygen_bond_angstrom": 2.052, "share_of_its_oxygens_on_Si": 0.5, "share_of_its_oxygens_on_Hf": 0.54}}, "Si_O_Si_bridges": 39, "oxygens_on_one_Si": 18, "O_O_bonds": 0}, "structure_from_the_learned_potentials": {"cell_angstrom": [10.5, 10.5, 29.0], "elements": "Si O O O O Si Si O O O Si O Si O O Si Si O Si Si O O O O O O O Si O O Si O O O O O O O Si O Si Si O O Si O Si O O O O Si O O O O Si O O O Si O O Si O O Si O O Si Si Si O O O O Hf O O Hf Hf O O O O O Hf O O O O O Hf O O O Hf O O O O O O Hf O O Hf Hf Hf O O O O O Hf O O Hf Hf Hf O O Hf O O Hf O O O O Hf Hf O O Hf O Hf O Hf Hf O Hf Hf O Mg Sn O O Sn O Sn O O Sn O O Sn O O Sn O O O O Mg O", "tags": "1111101001001000110101010100110100111100100110101001001000011110010110111121112112111211121211222122111121221212211111122222212121221122221222221111111111111111111111", "positions_angstrom": [[6.588, 4.12, 11.824], [5.077, 10.068, 13.038], [1.455, 8.621, 12.141], [7.811, 0.26, 13.563], [3.589, 0.24, 16.526], [1.683, 9.349, 6.172], [9.206, 6.768, 9.876], [3.358, 4.165, 8.767], [4.925, 0.256, 5.929], [8.228, 7.723, 10.772], [9.61, 0.079, 6.356], [5.833, 0.377, 8.396], [4.304, 2.543, 11.427], [0.012, 7.313, 9.048], [5.95, 8.423, 5.6], [5.747, 9.278, 8.666], [8.717, 2.421, 10.188], [6.442, 3.345, 13.237], [7.364, 8.308, 6.444], [3.182, 2.963, 14.396], [2.105, 6.207, 8.015], [1.099, 0.759, 12.213], [8.967, 1.576, 6.178], [10.147, 3.19, 10.26], [4.511, 8.769, 7.72], [5.55, 9.186, 10.324], [7.072, 8.589, 8.027], [4.584, 9.181, 6.126], [8.845, 1.037, 11.016], [3.36, 10.061, 11.196], [1.116, 0.447, 8.477], [3.522, 2.588, 12.843], [8.209, 4.13, 6.868], [3.106, 8.949, 5.448], [6.879, 5.718, 11.883], [8.659, 7.609, 13.313], [7.687, 3.431, 10.899], [5.402, 1.327, 11.262], [8.014, 2.541, 7.1], [8.266, 6.064, 8.768], [7.588, 7.174, 12.188], [0.682, 6.831, 7.643], [0.907, 7.991, 6.565], [8.68, 4.902, 13.813], [4.933, 10.294, 11.463], [1.533, 2.036, 8.462], [9.985, 3.975, 13.907], [8.243, 2.182, 8.672], [1.565, 4.956, 10.389], [2.145, 10.183, 7.483], [6.48, 2.259, 6.692], [1.765, 10.055, 11.37], [10.131, 0.107, 7.913], [10.202, 5.732, 6.987], [3.193, 4.582, 14.636], [7.892, 6.78, 6.275], [8.597, 5.654, 7.218], [3.987, 2.076, 7.502], [8.492, 9.428, 6.036], [5.102, 3.938, 11.177], [0.224, 4.47, 11.055], [3.676, 6.46, 10.124], [9.68, 5.702, 11.001], [5.31, 1.259, 7.133], [0.48, 10.253, 5.478], [3.29, 2.142, 10.242], [3.064, 2.584, 8.7], [1.148, 10.173, 9.892], [3.444, 7.19, 13.316], [2.675, 5.5, 9.335], [2.081, 8.109, 13.574], [4.86, 1.266, 16.328], [9.12, 2.634, 17.868], [3.237, 2.284, 19.145], [1.985, 8.936, 21.738], [5.551, 10.007, 17.788], [4.236, 6.279, 15.007], [6.145, 5.918, 15.115], [8.983, 8.936, 21.736], [1.968, 3.85, 19.361], [9.161, 5.92, 19.282], [3.735, 8.61, 23.55], [5.333, 7.588, 18.408], [7.41, 3.33, 15.9], [8.323, 5.158, 17.587], [1.981, 0.963, 21.536], [7.152, 3.432, 18.006], [0.362, 6.8, 18.172], [2.534, 9.386, 14.455], [5.484, 3.684, 21.736], [7.25, 2.143, 19.573], [8.985, 3.688, 21.74], [3.964, 8.714, 17.334], [9.503, 6.637, 15.912], [3.734, 0.917, 23.491], [0.233, 6.169, 23.501], [3.736, 10.048, 22.02], [8.66, 7.837, 18.911], [7.234, 6.168, 23.496], [1.985, 3.687, 21.735], [0.216, 10.177, 19.855], [7.707, 8.792, 15.818], [3.838, 10.322, 19.908], [7.346, 9.086, 18.024], [0.237, 3.358, 23.55], [7.058, 10.072, 19.833], [5.484, 7.463, 23.126], [0.233, 10.05, 22.021], [5.519, 0.882, 19.422], [7.233, 3.358, 23.552], [0.155, 4.257, 15.363], [0.233, 8.611, 23.549], [8.982, 0.964, 21.54], [0.621, 2.222, 19.564], [2.048, 0.674, 19.249], [4.41, 2.458, 15.342], [2.179, 9.169, 18.282], [9.236, 1.317, 19.35], [5.366, 5.833, 19.34], [8.983, 7.464, 23.127], [8.985, 6.215, 21.542], [3.736, 6.167, 23.498], [5.484, 2.212, 23.126], [5.482, 0.963, 21.54], [0.234, 0.917, 23.493], [0.116, 8.812, 18.274], [7.232, 8.609, 23.551], [6.234, 7.895, 12.748], [5.482, 6.211, 21.543], [5.592, 4.693, 17.821], [8.984, 2.212, 23.126], [1.983, 7.465, 23.13], [0.188, 4.826, 19.945], [1.532, 4.351, 17.499], [0.234, 4.802, 22.027], [5.485, 8.934, 21.734], [3.735, 4.801, 22.025], [7.235, 0.916, 23.497], [9.573, 8.366, 14.889], [7.235, 4.8, 22.024], [1.983, 6.215, 21.545], [1.984, 2.212, 23.122], [7.235, 10.05, 22.023], [3.734, 3.358, 23.55], [0.359, 2.845, 16.834], [1.0, 5.999, 16.357], [1.065, 1.018, 17.316], [2.944, 6.837, 16.5], [9.702, 0.744, 12.759], [0.452, 4.096, 12.63], [7.936, 5.345, 15.602], [1.848, 2.132, 14.891], [6.12, 0.644, 15.429], [6.282, 9.275, 14.37], [0.962, 7.222, 14.397], [8.942, 10.27, 17.967], [1.57, 0.195, 15.563], [5.561, 1.982, 17.624], [10.337, 10.243, 14.365], [7.262, 2.033, 14.396], [0.4, 8.996, 16.359], [7.267, 5.051, 19.855], [9.347, 2.416, 13.905], [3.635, 4.98, 19.889], [4.55, 7.248, 11.57], [4.895, 8.308, 15.543]]}, "structure_after_r2SCAN": {"cell_angstrom": [10.5, 10.5, 29.0], "elements": "Si O O O O Si Si O O O Si O Si O O Si Si O Si Si O O O O O O O Si O O Si O O O O O O O Si O Si Si O O Si O Si O O O O Si O O O O Si O O O Si O O Si O O Si O O Si Si Si O O O O Hf O O Hf Hf O O O O O Hf O O O O O Hf O O O Hf O O O O O O Hf O O Hf Hf Hf O O O O O Hf O O Hf Hf Hf O O Hf O O Hf O O O O Hf Hf O O Hf O Hf O Hf Hf O Hf Hf O Mg Sn O O Sn O Sn O O Sn O O Sn O O Sn O O O O Mg O", "tags": "1111101001001000110101010100110100111100100110101001001000011110010110111121112112111211121211222122111121221212211111122222212121221122221222221111111111111111111111", "positions_angstrom": [[6.617, 3.999, 11.813], [5.074, 9.865, 13.0], [1.528, 8.425, 12.018], [7.838, 0.084, 13.408], [3.698, -0.022, 16.474], [1.683, 9.349, 6.172], [9.224, 6.74, 9.863], [3.358, 4.165, 8.767], [4.925, 0.256, 5.929], [8.245, 7.688, 10.75], [9.61, 0.079, 6.356], [5.833, 0.377, 8.396], [4.324, 2.446, 11.421], [0.012, 7.313, 9.048], [5.95, 8.423, 5.6], [5.747, 9.278, 8.666], [8.777, 2.332, 10.169], [6.408, 3.23, 13.226], [7.364, 8.308, 6.444], [3.185, 2.783, 14.386], [2.105, 6.207, 8.015], [1.162, 0.56, 12.233], [8.967, 1.576, 6.178], [10.17, 3.159, 10.186], [4.511, 8.769, 7.72], [5.591, 9.121, 10.312], [7.072, 8.589, 8.027], [4.584, 9.181, 6.126], [8.978, 0.919, 10.922], [3.389, 9.978, 11.119], [1.116, 0.447, 8.477], [3.524, 2.465, 12.824], [8.209, 4.13, 6.868], [3.106, 8.949, 5.448], [6.911, 5.596, 11.797], [8.78, 7.377, 13.218], [7.749, 3.261, 10.983], [5.42, 1.227, 11.298], [8.014, 2.541, 7.1], [8.266, 6.064, 8.768], [7.66, 7.025, 12.133], [0.682, 6.831, 7.643], [0.907, 7.991, 6.565], [8.712, 4.697, 13.729], [4.945, 10.192, 11.451], [1.533, 2.036, 8.462], [10.023, 3.786, 13.804], [8.243, 2.182, 8.672], [1.569, 4.955, 10.376], [2.145, 10.183, 7.483], [6.48, 2.259, 6.692], [1.805, 9.902, 11.314], [10.131, 0.107, 7.913], [10.202, 5.732, 6.987], [3.166, 4.4, 14.639], [7.892, 6.78, 6.275], [8.597, 5.654, 7.218], [3.987, 2.076, 7.502], [8.492, 9.428, 6.036], [5.132, 3.832, 11.159], [0.235, 4.42, 11.008], [3.695, 6.445, 10.104], [9.681, 5.646, 10.972], [5.31, 1.259, 7.133], [0.48, 10.253, 5.478], [3.325, 2.089, 10.217], [3.064, 2.584, 8.7], [1.153, 10.123, 9.864], [3.546, 6.978, 13.2], [2.675, 5.5, 9.335], [2.162, 7.868, 13.435], [4.929, 1.046, 16.234], [9.302, 2.264, 17.695], [3.446, 1.871, 19.022], [2.188, 8.489, 21.55], [5.763, 9.726, 17.599], [4.328, 6.087, 14.905], [6.236, 5.716, 15.014], [9.186, 8.489, 21.549], [2.169, 3.467, 19.175], [9.362, 5.535, 19.137], [3.938, 8.163, 23.363], [5.559, 7.282, 18.285], [7.545, 3.06, 15.777], [8.562, 4.781, 17.443], [2.183, 0.516, 21.349], [7.358, 3.075, 17.88], [0.537, 6.427, 18.026], [2.61, 9.158, 14.305], [5.687, 3.237, 21.549], [7.459, 1.721, 19.402], [9.188, 3.241, 21.552], [4.126, 8.457, 17.305], [9.603, 6.396, 15.814], [3.936, 0.47, 23.303], [0.436, 5.722, 23.314], [3.938, 9.602, 21.832], [8.815, 7.432, 18.751], [7.437, 5.721, 23.308], [2.188, 3.241, 21.547], [0.394, 9.78, 19.696], [7.788, 8.543, 15.678], [4.046, 9.857, 19.682], [7.475, 8.695, 17.916], [0.439, 2.911, 23.362], [7.203, 9.652, 19.683], [5.686, 7.017, 22.939], [0.436, 9.604, 21.833], [5.688, 0.527, 19.255], [7.435, 2.911, 23.364], [0.224, 4.023, 15.248], [0.436, 8.165, 23.362], [9.184, 0.517, 21.352], [0.819, 1.844, 19.435], [2.227, 0.29, 19.097], [4.416, 2.26, 15.31], [2.3, 8.819, 18.142], [9.45, 0.935, 19.166], [5.562, 5.483, 19.164], [9.186, 7.017, 22.94], [9.188, 5.768, 21.355], [3.938, 5.721, 23.311], [5.686, 1.765, 22.938], [5.684, 0.516, 21.352], [0.436, 0.471, 23.305], [0.251, 8.438, 18.124], [7.435, 8.162, 23.363], [6.322, 7.746, 12.718], [5.684, 5.764, 21.355], [5.847, 4.423, 17.617], [9.187, 1.766, 22.938], [2.186, 7.018, 22.943], [0.393, 4.423, 19.76], [1.728, 3.999, 17.32], [0.437, 4.356, 21.84], [5.688, 8.487, 21.547], [3.938, 4.355, 21.838], [7.437, 0.47, 23.31], [9.659, 8.11, 14.8], [7.437, 4.353, 21.837], [2.185, 5.768, 21.358], [2.187, 1.766, 22.935], [7.438, 9.604, 21.836], [3.936, 2.912, 23.363], [0.519, 2.528, 16.631], [1.163, 5.682, 16.204], [1.164, 0.687, 17.214], [3.079, 6.585, 16.423], [9.75, 0.535, 12.692], [0.498, 3.973, 12.549], [8.01, 5.105, 15.536], [1.876, 1.894, 14.872], [6.163, 0.462, 15.281], [6.334, 9.089, 14.301], [1.073, 6.955, 14.258], [9.098, 9.87, 17.831], [1.651, -0.1, 15.458], [5.694, 1.714, 17.515], [10.359, 10.032, 14.322], [7.298, 1.845, 14.247], [0.56, 8.676, 16.223], [7.453, 4.62, 19.676], [9.395, 2.23, 13.765], [3.859, 4.568, 19.69], [4.682, 7.158, 11.5], [4.962, 8.083, 15.454]]}, "run_times": ["melt and quench of 2 cells with the learned potential PET-MAD, 64 runs (166 atoms): 2,126 to 6,181 s each on 4 vCPUs (AMD EPYC, Intel Xeon).", "r²SCAN relaxation, 127 runs (166 atoms): 137 to 1,280 s each on 16 vCPUs (AMD EPYC, Intel Xeon).", "HSE06 single point, 4 runs (166 atoms): 487 to 764 s each on 16 vCPUs (AMD EPYC, Intel Xeon)."]}